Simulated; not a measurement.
{"formula": "Ca2Au3Al5", "space_group": "Cmc2_1", "property": "relaxed structure and formation energy", "method": {"name": "r²SCAN", "program": "our DFT code", "known_error": "On alloys and other crystals with few anions or none in our tests, it missed measured formation enthalpies by 0.05 eV per atom and volumes by 1.5% on average. Its competing phases and elements may have used any of our builds. Put on one zero, their energies agreed within 0.13 meV per atom in nine of ten, but about one magnetic run in fifty ended in another state."}, "notes": ["A learned potential took the relaxation's first steps, and DFT finished it. No distortion of lower symmetry was looked for, except any that an order of spins or orbitals brings, so the crystal may be unstable against one.", "The values with spin–orbit coupling rest on a further run, with no atom moved. All the others leave it out. In our tests on six compounds, our DFT code and VASP differed by 0.01 eV per atom on average in the coupling's effect on the formation energy.", "The hull is built from a list of measured and predicted phases of these elements, in the same method. Most of those were relaxed by a learned potential and then loosely by DFT, which in a few left the potential's cell as it was.", "In our tests the cohesive energies of 22 transition metals missed by 0.4 eV per atom on average, and a compound carries its elements' errors in proportion.", "The states at the Fermi level are averaged over about 0.1 eV.", "A label such as Ca1 counts that element's sites, in the structure's order.", "The formation energy is relative to fcc Ca, fcc Au and fcc Al."], "values": {"formation_energy_eV_per_atom": -0.597, "energy_above_hull_meV_per_atom": 39, "cohesive_energy_eV_per_atom": 3.84, "band_gap_eV": 0.0, "states_at_fermi_level_per_eV_per_atom": 0.35, "unenhanced_sommerfeld_coefficient_mJ_per_K2_per_mol_of_atoms": 0.83, "density_g_per_cm3": 6.96, "volume_Å3_per_atom": 19.23, "magnetic_order": "none", "formation_energy_with_spin_orbit_eV_per_atom": -0.627, "band_gap_with_spin_orbit_eV": 0.0, "states_at_fermi_level_with_spin_orbit_per_eV_per_atom": 0.35, "dimensions_of_bonding": 3, "is_polar": true, "nearest_neighbours_Å": {"Au–Al": 2.59, "Ca–Au": 2.93, "Ca–Al": 3.08}, "neighbours": {"Ca1": "5 Au (1 at 2.93, 2 at 3.08 and 2 at 3.17 Å), 8 Al at 3.09 to 3.49 Å and 2 Ca at 3.57 Å", "Ca2": "10 Al at 3.08 to 3.45 Å and 4 Au (2 at 3.12 and 2 at 3.30 Å)", "Au1": "6 Al at 2.60 to 2.84 Å and 3 Ca (1 at 2.93 and 2 at 3.12 Å)", "Au2": "7 Al at 2.62 to 2.66 Å and 2 Ca at 3.30 Å", "Au3": "5 Al at 2.59 to 2.80 Å and 4 Ca (2 at 3.08 and 2 at 3.17 Å)", "Al1": "3 Au (2 at 2.59 and 1 at 2.75 Å), 5 Al (1 at 2.77, 2 at 3.31 and 2 at 3.37 Å) and 4 Ca (2 at 3.15, 1 at 3.21 and 1 at 3.25 Å)", "Al2": "4 Au (1 at 2.60, 2 at 2.65 and 1 at 2.66 Å), 5 Al (1 at 2.76, 2 at 3.13 and 2 at 3.20 Å) and 3 Ca (2 at 3.20 and 1 at 3.23 Å)", "Al3": "3 Au (2 at 2.62 and 1 at 2.66 Å), 4 Al (1 at 2.76, 1 at 2.77 and 2 at 3.13 Å) and 3 Ca (2 at 3.08 and 1 at 3.27 Å)", "Al4": "4 Au (1 at 2.63, 1 at 2.70 and 2 at 2.84 Å), 5 Al (1 at 2.86, 2 at 3.20 and 2 at 3.31 Å) and 3 Ca (1 at 3.45 and 2 at 3.49 Å)", "Al5": "4 Au (2 at 2.63, 1 at 2.69 and 1 at 2.80 Å), 1 Al at 2.86 Å and 5 Ca (2 at 3.09, 1 at 3.21 and 2 at 3.29 Å)"}, "lowest_mixture_of_other_formulas": [{"formula": "Ca2Au3Al4", "space_group": "Pnma", "share_of_atoms": 0.491, "formation_energy_eV_per_atom": -0.687, "structure_is_by_analogy": true}, {"formula": "CaAuAl3", "space_group": "I4mm", "share_of_atoms": 0.273, "formation_energy_eV_per_atom": -0.54, "structure_is_from": "the Materials Project"}, {"formula": "Ca4Au9Al13", "space_group": "P-6m2", "share_of_atoms": 0.236, "formation_energy_eV_per_atom": -0.639, "structure_is_by_analogy": true}], "energy_above_that_mixture_meV_per_atom": 39}, "structure": {"cell": {"a": 4.385, "b": 25.324, "c": 6.927}, "sites": [["Ca", "4a", 0, 0.0168, 0], ["Ca", "4a", 0, 0.3243, 0.038], ["Au", "4a", 0, 0.1089, 0.7447], ["Au", "4a", 0, 0.2732, 0.5554], ["Au", "4a", 0, 0.4483, 0.7852], ["Al", "4a", 0, 0.103, 0.3486], ["Al", "4a", 0, 0.2071, 0.8534], ["Al", "4a", 0, 0.2092, 0.251], ["Al", "4a", 0, 0.3759, 0.4994], ["Al", "4a", 0, 0.4454, 0.1735]], "relaxed_in": "r²SCAN", "before_relaxation": {"source": "a calculated one from the Alexandria database", "space_group": "Cmc2_1", "cell": {"a": 4.432, "b": 25.463, "c": 6.951}, "sites": [["Ca", "4a", 0, 0.0158, 0], ["Ca", "4a", 0, 0.3246, 0.0325], ["Au", "4a", 0, 0.1086, 0.7419], ["Au", "4a", 0, 0.2732, 0.5471], ["Au", "4a", 0, 0.4485, 0.7875], ["Al", "4a", 0, 0.1038, 0.3379], ["Al", "4a", 0, 0.2072, 0.8455], ["Al", "4a", 0, 0.2086, 0.243], ["Al", "4a", 0, 0.3764, 0.5006], ["Al", "4a", 0, 0.4458, 0.1781]]}}, "notes_on_the_results": {"notes": ["Another structure of this formula, one built by analogy with a form of La₂Au₃Al₅, in space group Ibam, lies 22 meV per atom below the crystal. That structure has a formation energy of −0.619 eV per atom and 20.0 Å³ per atom, and is listed with 20 atoms in its primitive cell. On its own mesh of k-points, that structure's gap is zero in r²SCAN.", "The relaxed crystal is itself among the listed phases, one from Alexandria.", "No lower state came from starting with parallel spins."]}, "run_times": {"relaxation_and_ground_state": ["The learned potential PET-MAD, first guess at the structure, which DFT may not use (20 atoms): 13 s on 4 vCPUs (AMD EPYC).", "Our DFT code, r²SCAN single point (20 atoms, 36 k-points, spin-polarised): 39 s on 4 vCPUs (AMD EPYC).", "Our DFT code, r²SCAN single point, 4 runs (20 atoms): from 11 s (135 k-points, light settings) to 24 s (288 k-points) on 16 vCPUs (AMD EPYC), summing to 81 s.", "Our DFT code, r²SCAN relaxation, 2 runs (20 atoms): 27 s (120 k-points, 5 steps) and 46 s (288 k-points, 4 steps) on 16 vCPUs (AMD EPYC).", "Our DFT code, r²SCAN single point with band energies (20 atoms, 120 k-points, bands at 123 k-points): 40 s on 16 vCPUs (AMD EPYC).", "Our DFT code, r²SCAN single point with density of states (20 atoms, 100 k-points, 800-point k-mesh for the density of states): 30 s on 16 vCPUs (AMD EPYC).", "Our DFT code, r²SCAN+SOC single point with density of states (20 atoms, 100 k-points, 800-point k-mesh for the density of states): 2.6 min on 16 vCPUs (AMD EPYC).", "Together these used 1.7 vCPU-hours."]}}